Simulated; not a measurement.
{"formula": "Ba3NiO4", "space_group": "R-3", "property": "orbital make-up of the electronic states", "method": {"name": "r²SCAN+U (U = 2.4 eV on Ni), with Löwdin's projections of the states", "program": "our DFT code", "known_error": "In our tests on eleven compounds of Cr to Ni, VASP's U, which acts on other orbitals than our DFT code's, gave the d states 1 to 9 points more of the valence edge, in one made the lowest empty state another band's, and moved the d states' centre up by up to 0.4 eV and the anion's p down by up to 0.6 in the five where those were compared, while another choice of orbitals often changes a share by 10 to 60% of itself."}, "notes": ["Our DFT code projects the states on free atoms' orbitals, made orthogonal by Löwdin's method, and our own script averages over energy, so counts and shares are approximate.", "A shell's centre is the mean energy of the middle 80% of its filled states, over all its element's atoms, and its marks are the means around their 10% and 90% points. Its count includes its share of the bonds, so a formally empty shell has one too.", "What a shell has below the lowest energy that is counted, as in the 2s bands of N, O and F, is left out, so its count can be short.", "Energies are from the valence-band top, and states are counted down to −12 eV, or −17 for Ba 5p. A shell may have gaps between its marks, so its centre is a mean and needn't be a level. Weight in a distant band can pull a mark far out, and the centre too.", "The U lowers the filled states of the shell that it acts on and raises the empty ones, so these figures depend on its size.", "The shares of the highest filled and the lowest empty state are means over any states that are degenerate with them. Those within 0.3 eV can differ, since a flatter band nearby can outweigh that state.", "The rest of the states lies in shells that aren't named, such as most elements' outer s, or in no orbital, as between the atoms. Most metals' empty p shells aren't projected on, so their neighbours' counts and shares take in part of that weight.", "The empty d shell of Ba is projected on for the shares, and not for the counts.", "The d shell of Ba is wide enough to take in part of the neighbours' states, so its weight in the filled states can be too high.", "These states are calculated without spin–orbit coupling, which would split Ba 5p.", "The remaining notes are on the crystal's structure and ground state.", "In our tests on oxides of divalent Mn or Ni, the gap in r²SCAN with a U was mostly too narrow, by up to 1.8 eV.", "r²SCAN+U can choose the wrong magnetic order, or give one to a crystal that really has none."], "structure": {"cell": {"a": 7.86, "c": 16.626}, "sites": [["Ba", "18f", 0.0028, 0.4162, 0.2515], ["Ni", "6c", 0, 0, 0.2416], ["O", "3a", 0, 0, 0], ["O", "3b", 0, 0, 0.5], ["O", "18f", 0.0011, 0.7665, 0.2512]], "relaxed_in": "r²SCAN+U (U = 2.4 eV on Ni)", "starting_structure": "a calculated one from the Materials Project"}, "values": {"filled_shells": {"Ba 5p": {"electrons_per_atom": 5.9, "centre_eV": -11.27, "lower_mark_eV": -11.8, "upper_mark_eV": -10.5}, "Ni 3d": {"electrons_per_atom": 8.2, "centre_eV": -3.13, "lower_mark_eV": -5.3, "upper_mark_eV": -0.5}, "O 2p": {"electrons_per_atom": 5.4, "centre_eV": -1.69, "lower_mark_eV": -3.9, "upper_mark_eV": -0.3}}, "shares_within_0.3_eV_of_the_valence_band_top_percent": {"O 2p": 74, "Ni 3d": 17, "Ba 5d": 4, "the rest": 5}, "shares_within_0.3_eV_of_the_conduction_band_bottom_percent": {"Ni 3d": 68, "O 2p": 20, "Ba 5d": 9, "the rest": 4}, "shares_of_the_highest_filled_state_percent": {"O 2p": 86, "Ni 3d": 7, "Ba 5d": 2, "the rest": 5}, "shares_of_the_lowest_empty_state_percent": {"Ni 3d": 67, "O 2p": 19, "Ba 5d": 11, "the rest": 3}}, "ground_state": {"method": "r²SCAN+U", "program": "our DFT code", "energy_above_hull_meV_per_atom": 30, "magnetic_order": "antiferromagnetic"}, "notes_on_the_results": {"notes": ["The highest energy at which Ba 5p holds most of the states is −10.62 eV, and the next band begins 5.20 eV above that.", "The remaining notes are on the crystal's structure and ground state.", "The crystal's relaxation began in space group R-3c with 16 atoms in the primitive cell, and didn't keep that symmetry."]}, "run_times": {"this_property": ["Our DFT code, r²SCAN+U single point with density of states, 2 runs (32 atoms, 4×4×4 k-mesh, 9×9×9 k-mesh for the density of states, spin-polarised): 14 to 20 min each on 16 vCPUs (Intel Xeon).", "Of these, the runs added for the analysis of the shells (methods run: r²SCAN+U) used 5.4 vCPU-hours.", "Of these, the runs added for the analysis of the band edges (methods run: r²SCAN+U) used 3.6 vCPU-hours.", "A calculation may also rest on runs that weren't added for it."]}}